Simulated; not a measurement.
{"formula": "Ba2Ir2In", "space_group": "C2/c", "property": "plasma frequency and Fermi velocity", "method": {"name": "r²SCAN", "program": "Our DFT code and BoltzTraP2 26.3.1", "known_error": "In our tests on 28 metals, its plasma frequencies missed the measured ones by 13% in the median and were mostly too high, most of all in the magnets Fe and FeSn, at 1.7 and 2.6 times the measured."}, "notes": ["BoltzTraP2 interpolated the bands from 608 irreducible k-points. The sums over the Fermi surface are at 300 K, without spin–orbit coupling. The plasma frequency is Drude's, unscreened. All electrons are taken to have one mean free path λ, which isn't calculated. Correlations that make electrons heavier are left out."], "structure": {"cell": {"a": 10.559, "b": 6.42, "c": 8.214, "beta": 102.41}, "sites": [["Ba", "8f", 0.1463, 0.1369, 0.1412], ["Ir", "8f", 0.1476, 0.343, 0.5099], ["In", "4e", 0, 0.5853, 0.25]], "relaxed_in": "r²SCAN", "starting_structure": "a calculated one from the Alexandria database"}, "values": {"plasma_frequency_eV": 2.59, "rms_fermi_velocity_1e5_m_per_s": 3.74, "resistivity_times_mean_free_path_1e-16_ohm_m2": 30.4, "lowest_plasma_frequency_eV": 1.89, "highest_plasma_frequency_eV": 3.32, "resistivity_times_mean_free_path_along_best_axis_1e-16_ohm_m2": 20.2, "resistivity_times_mean_free_path_along_worst_axis_1e-16_ohm_m2": 48.7}, "ground_state": {"method": "r²SCAN", "program": "our DFT code", "energy_above_hull_meV_per_atom": 80, "magnetic_order": "none"}, "repeats": [{"of": "a sum over the Fermi surface", "report": ["Fermi surface at 300 K, on the structure that our DFT code relaxed, by BoltzTraP2 on VASP's bands in r²SCAN without spin–orbit coupling.", "The plasma frequency is 3.32 eV at 12° from a, 2.34 along b and 1.89 at 12° from the normal to the ab plane, with a root mean square of 2.59. The root-mean-square velocity is 3.74 × 10⁵ m/s. On its own k-mesh and at 300 K, this sum has 0.50 states per eV and atom at the Fermi level.", "With one mean free path for all electrons, the resistivity times that path is 20.2 × 10⁻¹⁶ Ω m² at 13° from a, 34.6 along b and 48.8 at 13° from the normal to the ab plane, with a harmonic mean of 30.4.", "Each run chooses its own uniform k-mesh, which here has 2,250 points, so part of any difference from another run may be the mesh's."], "run_times": {"this_calculation": ["BoltzTraP2, band interpolation and Boltzmann transport, 3 runs (10 atoms, 5 bands): from 3 s (86 irreducible k-points) to 4 s (218 irreducible k-points) on 4 vCPUs, summing to 10 s."]}}], "notes_on_the_results": {"notes": ["The plasma frequency is 3.32 eV at 12° from a, 2.34 along b and 1.89 at 12° from the normal to the ab plane, with a root mean square of 2.59. On their own k-mesh, these sums have 0.50 states per eV and atom at the Fermi level.", "The resistivity times λ is 20.2 × 10⁻¹⁶ Ω m² at 13° from a, 34.6 along b and 48.7 at 13° from the normal to the ab plane, with a harmonic mean of 30.4."]}, "run_times": {"this_property": ["Our DFT code, r²SCAN single point with band energies, 5 runs (10 atoms, 192 k-points): from 11 s (bands at 86 k-points) to 32 s (bands at 608 k-points) on 16 vCPUs (AMD EPYC), summing to 2.0 min.", "BoltzTraP2, band interpolation and Boltzmann transport, 3 runs (10 atoms, 5 bands): from 2 s (86 irreducible k-points) to 4 s (608 irreducible k-points) on 4 vCPUs (AMD EPYC), summing to 9 s.", "Together these used 32 vCPU-minutes."]}}